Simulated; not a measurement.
{"formula": "GdScSi", "space_group": "I4/mmm", "property": "shifts of the vibrations at Γ with pressure", "method": {"name": "harmonic modes at Γ, from force constants by displacements in r²SCAN, in cells with 2% less and more volume, with the shape and atoms relaxed, in the same magnetic order", "program": "The DFT code, with our own scripts for the modes and their slopes", "known_error": "In our only test on a metal, Sb, the slope was nearly twice the measured one, while in 14 insulators without moments, half of 62 measured slopes, all under 10 cm⁻¹ per GPa, were met within 0.4."}, "notes": ["A Grüneisen parameter is −d ln ν/d ln V, and a slope is that times the frequency over the bulk modulus, both at zero pressure and 0 K.", "In our tests, two codes' Grüneisen parameters differed by up to 0.15 for lines above 170 cm⁻¹, and mostly by up to 0.4 for those from 90 to 150, and none under 90 was compared. For a line near 90 cm⁻¹ that pressure softens fast, they were −5.9 and −4.4.", "In our tests on 20 non-magnetic metals in r²SCAN, 1.5 times the k-points along each axis changed the highest line's Grüneisen parameter by 3% or less in 18, and by 10 and 14% in the other two.", "The k-points can move a metal's low modes far: in our tests a denser mesh raised one by half in one metal, and made a large imaginary one real in another.", "The remaining notes are on the crystal's structure and ground state.", "r²SCAN can choose the wrong magnetic order in a metal."], "caution": "Some of these results are doubtful; see the notes after them.", "values": {"highest_mode_slope_cm-1_per_GPa": 5.3, "highest_mode_gruneisen_parameter": 1.42, "least_gruneisen_parameter_of_modes_from_50_cm-1": 0.8, "modes": [{"frequency_cm-1": 89, "symmetry": "Eg", "allowed_in": "Raman", "gruneisen_parameter": 1.0, "slope_cm-1_per_GPa": 1.2, "kinetic_energy_and_motion": "Gd 95%"}, {"frequency_cm-1": 116, "symmetry": "A1g", "allowed_in": "Raman", "gruneisen_parameter": 1.3, "slope_cm-1_per_GPa": 2.1, "kinetic_energy_and_motion": "Gd 100%"}, {"frequency_cm-1": 128, "symmetry": "Eu", "allowed_in": "infrared", "gruneisen_parameter": 1.4, "slope_cm-1_per_GPa": 2.4, "kinetic_energy_and_motion": "Sc 62%, Gd 30%"}, {"frequency_cm-1": 129, "symmetry": "B2u", "allowed_in": "neither Raman nor infrared", "gruneisen_parameter": 0.8, "slope_cm-1_per_GPa": 1.4, "kinetic_energy_and_motion": "Sc 100%; stretches Sc–Si"}, {"frequency_cm-1": 169, "symmetry": "A2u", "allowed_in": "infrared", "gruneisen_parameter": 1.4, "slope_cm-1_per_GPa": 3.1, "kinetic_energy_and_motion": "Sc 55%, Gd 31%"}, {"frequency_cm-1": 226, "symmetry": "Eg", "allowed_in": "Raman", "gruneisen_parameter": 1.73, "slope_cm-1_per_GPa": 5.2, "kinetic_energy_and_motion": "Si 95%"}, {"frequency_cm-1": 235, "symmetry": "Eu", "allowed_in": "infrared", "gruneisen_parameter": 1.06, "slope_cm-1_per_GPa": 3.3, "kinetic_energy_and_motion": "Si 67%, Sc 31%"}, {"frequency_cm-1": 266, "symmetry": "Eu", "allowed_in": "infrared", "gruneisen_parameter": 1.17, "slope_cm-1_per_GPa": 4.1, "kinetic_energy_and_motion": "Sc 87%; stretches Sc–Si"}, {"frequency_cm-1": 272, "symmetry": "A2u", "allowed_in": "infrared", "gruneisen_parameter": 1.66, "slope_cm-1_per_GPa": 6.0, "kinetic_energy_and_motion": "Si 73%, Sc 26%; stretches Sc–Si"}, {"frequency_cm-1": 282, "symmetry": "A1g", "allowed_in": "Raman", "gruneisen_parameter": 1.42, "slope_cm-1_per_GPa": 5.3, "kinetic_energy_and_motion": "Si 100%; stretches Sc–Si"}], "bulk_modulus_GPa": 75, "percent_change_of_axes_for_1_percent_of_volume": {"a": 0.36, "c": 0.27}}, "structure": {"cell": {"a": 4.225, "c": 15.597}, "sites": [["Gd", "4e", 0, 0, 0.1784], ["Sc", "4c", 0, 0.5, 0], ["Si", "4e", 0, 0, 0.3759]], "relaxed_in": "r²SCAN", "starting_structure": "a calculated one from the Materials Project"}, "ground_state": {"method": "r²SCAN", "program": "dft", "energy_above_hull_meV_per_atom": 0, "magnetic_order": "ferromagnetic"}, "notes_on_the_results": {"notes": ["If it's really a metal, free electrons largely hide the infrared lines.", "A separate calculation of its harmonic spectrum, by frozen waves, found no imaginary mode at its own wavevectors."]}, "run_times": {"this_property": ["r²SCAN relaxation in a fixed cell, 5 runs (6 atoms, 800 k-points, spin-polarised): from 15 s (1 step) to 29 s (4 steps) on 16 vCPUs (AMD EPYC), summing to 96 s.", "r²SCAN finite-difference Γ-point phonons with their ground state, 3 runs (6 atoms, 800 k-points, spin-polarised): 4.1 to 4.9 min each on 16 vCPUs (Intel Xeon), summing to 13 min.", "Together these used 4.0 vCPU-hours."]}}